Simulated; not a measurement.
{"formula": "CuSO4", "space_group": "Pnma", "property": "relaxed structure and ground state", "method": {"name": "PBE0", "program": "dft", "in_general": "The crystal is relaxed with density functional theory in a plane-wave PAW code, using PBE0, a hybrid functional with a quarter of exact exchange, with spin. DFT starts from a learned potential's guess (PET-MAD or PET-OMat) where that lies near the starting structure, and from the starting structure too where the guess goes far. A few collinear magnetic orders are tried wherever a moment survives, and the relaxation keeps the starting symmetry unless such an order lowers it. All this is at 0 K, for perfectly ordered crystals, without zero-point energy, spin–orbit coupling, a Hubbard U or long-range dispersion forces. Here r²SCAN relaxes each crystal first and searches its magnetic orders. PBE0 then relaxes it again on a coarser k-mesh, and its energy is corrected to the usual mesh by the change that r²SCAN shows between the two. In HSE06, where we tested it, that leaves an error of about 2 meV per atom in an insulator, and up to 20 in a metal. Where both functionals give a crystal no moments and a gap of over 0.15 eV, and r²SCAN shows that the coarser mesh displaces its structure, that is corrected in the same way."}, "values": {"volume_Å3_per_atom": 11.59, "density_g_per_cm3": 3.81, "formation_energy_eV_per_atom": -1.214, "band_gap_eV": 4.57, "least_direct_gap_eV": 4.68, "magnetic_order": "antiferromagnetic", "net_spin_moment_μB_per_formula_unit": 0.0, "largest_atomic_spin_moment_μB": 0.8}, "structure": {"cell": {"a": 8.386, "b": 6.752, "c": 4.913}, "sites": [["Cu", "4a", 0, 0, 0], ["S", "4c", 0.1843, 0.25, 0.441], ["O", "4c", 0.1258, 0.25, 0.7178], ["O", "4c", 0.3655, 0.25, 0.4382], ["O", "8d", 0.1363, 0.0693, 0.2975]], "relaxed_in": "PBE0", "starting_structure": "a measured one from the Crystallography Open Database", "before_relaxation": {"space_group": "Pnma", "cell": {"a": 8.409, "b": 6.709, "c": 4.833}, "sites": [["Cu", "4a", 0, 0, 0], ["S", "4c", 0.1836, 0.25, 0.4498], ["O", "4c", 0.1293, 0.25, 0.7353], ["O", "4c", 0.3646, 0.25, 0.4385], ["O", "8d", 0.1328, 0.0674, 0.3083]]}}, "measured": ["Measured at an unlisted temperature: a = 8.409 Å, b = 6.709 Å and c = 4.833 Å (Wildner and Giester, Mineralogy and Petrology, 1988; COD 9009830). The relaxed volume is 2.0% larger. In the measured cell, the relaxed fractional coordinates put every atom within 0.09 Å of its measured place."], "notes_on_the_results": {"notes": ["Relaxed CuSO₄: space group Pnma, 24 atoms in the primitive cell, 11.59 Å³ per atom, 3.81 g/cm³", "Neighbours: Cu has 6 O (2 at 1.91, 2 at 2.05 and 2 at 2.43 Å) [CuO₆ octahedron, uneven bonds, angles 76 to 104°]. S has 4 O (1 at 1.45, 2 at 1.47 and 1 at 1.52 Å). O1 has 1 S at 1.45 Å and 2 Cu at 2.43 Å. O2 has 1 S at 1.52 Å and 2 Cu at 2.05 Å. O3 has 1 S at 1.47 Å and 1 Cu at 1.91 Å (S–O–Cu 137°). The shortest Cu–Cu distance is 3.38 Å.", "Formation energy: −1.214 eV per atom, from fcc Cu (space group Fm-3m), orthorhombic S₈ (space group Fddd) and O₂ molecules.", "Magnetism: antiferromagnetic, with no net moment. Spins are opposed in all of the Cu–Cu pairs at 3.38 Å and in none at 4.86 Å. The spins form alternating (010) layers, 3.4 Å apart. The moments within atomic spheres, whose radii are about 0.4 of each atom's shortest bond and so grow with it, are Cu ±0.80 μB. r²SCAN searched the magnetic orders from 16 collinear starts, and its best with opposed spins was then relaxed in PBE0, as were parallel spins. In PBE0 it lies 7.3 meV per Cu below them. In r²SCAN itself, the best order with opposed spins lies 14.6 meV per Cu below parallel spins.", "r²SCAN had relaxed the crystal to 11.35 Å³ per atom.", "Band gap (PBE0): 4.57 eV, indirect, from a point near k = (0, 0, 0.43) to the zone-boundary point k = (0, 0.5, 0). The least direct gap is 4.68 eV, at Γ. On this structure r²SCAN's gap is 1.15 eV, and its least direct gap is 1.27 eV. Here k is in the reciprocal axes of the conventional cell."]}, "run_times": {"this_calculation": ["r²SCAN single point, 9 runs (24 atoms): from 9 s (54 k-points, light settings) to 40 s (48 k-points, spin-polarised, light settings) on 4 vCPUs (AMD EPYC), summing to 4.1 min.", "r²SCAN single point, 19 runs (spin-polarised): from 7 s (24 atoms, 54 k-points, light settings) to 46 s (24 atoms, 144 k-points) on 16 vCPUs, summing to 7.0 min.", "r²SCAN relaxation, 2 runs (24 atoms, spin-polarised): 70 s (36 k-points, 7 steps) and 2.6 min (72 k-points, 9 steps) on 16 vCPUs (Intel Xeon).", "PBE0 single point, 4 runs (24 atoms, 24 k-points, spin-polarised): 2.5 to 8.4 min each on 16 vCPUs (AMD EPYC), summing to 17 min.", "PBEsol+U single point, 5 runs (24 atoms, 12 k-points, spin-polarised): 9 to 33 s each on 4 vCPUs (AMD EPYC), summing to 78 s.", "PBEsol+U search for the lowest filling of the orbitals, 2 runs (24 atoms, 12 k-points, spin-polarised, light settings): 9 to 50 s each on 4 vCPUs (AMD EPYC).", "PBE0 relaxation, 2 runs (24 atoms, 24 k-points, spin-polarised, 8 steps): 30 to 43 min each on 16 vCPUs.", "r²SCAN single point with band energies, 3 runs (24 atoms, 144 k-points, spin-polarised): from 26 s (bands at 29 k-points) to 34 s (bands at 96 k-points) on 16 vCPUs (AMD EPYC), summing to 88 s.", "PBE0 single point with band energies (24 atoms, 45 k-points, bands at 3 k-points, spin-polarised): 3.0 min on 16 vCPUs (AMD EPYC).", "Together these used 28 vCPU-hours."]}}